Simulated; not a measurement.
{"formula": "KY(SO4)2", "space_group": "R-3", "property": "effective masses", "method": {"name": "r²SCAN without spin–orbit coupling or phonons, as the bare bands' conductivity masses, averaged over each edge's carriers at 300 K", "program": "The DFT code and BoltzTraP2 26.3.1"}, "notes": ["A carrier's mass is the harmonic mean over directions.", "The distance to the next band is the least at one k-point, among the states within 0.1 eV of the edge.", "Values are capped at 50 mₑ. A heavier mass is only rough, and the interpolation's noise can make it far too light.", "Coordinates of k are in the reciprocal axes of the conventional cell.", "The remaining notes are on the crystal's structure and ground state.", "The gap in r²SCAN is typically 20 to 30% too narrow, by our tests."], "caution": "Some of these results are doubtful; see the notes after them.", "values": {"electron_mass_mₑ": 6.9, "electron_masses_by_direction_mₑ": {"in the ab plane": 4.6, "along c": "over 50"}, "electron_density_of_states_mass_mₑ": 16, "effective_density_of_conduction_states_at_300_K_per_cm3": 1.6e+21, "conduction_bottom_at": "zone-boundary point k = (0, 0.5, 1)", "distance_to_the_next_conduction_band_eV": 0.1, "hole_mass_mₑ": 5.4, "hole_masses_by_direction_mₑ": {"in the ab plane": 5.4, "along c": 5.3}, "hole_density_of_states_mass_mₑ": 10, "effective_density_of_valence_states_at_300_K_per_cm3": 8e+20, "valence_top_at": "Γ", "distance_to_the_next_valence_band_eV": 0.0}, "structure": {"cell": {"a": 5.096, "c": 22.953}, "sites": [["K", "3a", 0, 0, 0], ["Y", "3b", 0, 0, 0.5], ["S", "6c", 0, 0, 0.2482], ["O", "6c", 0, 0, 0.3111], ["O", "18f", 0.0158, 0.2811, 0.225]], "relaxed_in": "r²SCAN", "starting_structure": "a calculated one, made by putting other elements into a structure from the Materials Project or the Crystallography Open Database and relaxing it with the learned potential PET-OMat"}, "ground_state": {"method": "r²SCAN", "program": "dft", "energy_above_hull_meV_per_atom": 19, "magnetic_order": "none"}, "notes_on_the_results": {"notes": ["Electrons, whose edge lies at the zone-boundary point k = (0, 0.5, 1): 4.63 mₑ in the ab plane and 410 along c, with a harmonic mean of 6.91. Their density-of-states mass, with all bands and valleys, is 16.3 mₑ. At the edge's own wavevector, the next band lies 0.29 eV higher. Among the states within 0.1 eV of the edge, that vertical distance falls to about 0.10 eV.", "Two bands meet at the valence top, to within 5 meV.", "The remaining notes are on the crystal's structure and ground state.", "The crystal lies 19 meV per atom above another structure of this formula, one built by analogy with a form of KNdS₂O₈, in space group P-1."], "on_the_method": {"known_error": "We have no test on bands as narrow as its electrons' and holes', whose masses depend strongly on the functional, and whose real carriers often hop as small polarons."}}, "run_times": {"this_property": ["r²SCAN single point with band energies, 2 runs (12 atoms, 64 k-points): 18 s (bands at 56 k-points) and 21 s (bands at 84 k-points) on 4 vCPUs (Intel Xeon).", "r²SCAN single point with band energies, 3 runs (12 atoms, 64 k-points): from 12 s (bands at 320 k-points) to 31 s (bands at 298 k-points) on 16 vCPUs (Intel Xeon), summing to 60 s.", "BoltzTraP2, band interpolation and Boltzmann transport (12 atoms, 8 bands, 398 irreducible k-points): 8 s on 4 vCPUs (Intel Xeon).", "Together these used 19 vCPU-minutes."]}}